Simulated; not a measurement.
{"formula": "SrAuBi2", "space_group": "Cmcm", "property": "orbital make-up of the electronic states", "method": {"name": "r²SCAN+rVV10, with Löwdin's projections of the states", "program": "our DFT code", "known_error": "In our tests on 61 crystals, our DFT code and VASP agreed within 0.05 eV on a centre and 1 point on a share nine times in ten, but another choice of orbitals often changes a share by 10 to 60% of itself, and typically moves a centre by 0.1 eV, or by 0.3 for an early metal's d and 0.7 for a metal's p."}, "notes": ["Our DFT code projects the states on free atoms' orbitals, made orthogonal by Löwdin's method, and our own script averages over energy, so counts and shares are approximate.", "A shell's centre is the mean energy of the middle 80% of its filled states, over all its element's atoms, and its marks are the means around their 10% and 90% points. Its count includes its share of the bonds, so a formally empty shell has one too.", "Energies are from the Fermi level, and states are counted down to −12 eV, or −17 for Bi 6s and Bi 6p. A shell may have gaps between its marks, so its centre is a mean and needn't be a level. Weight in a distant band can pull a mark far out, and the centre too.", "Densities of states are of both spins, and are converged to about 5%, except beside narrow peaks and in dips. Those at the Fermi level are averaged over about 0.1 eV, so beside a steep edge they take in its tail.", "The rest of the states lies in shells that aren't named, such as most elements' outer s, or in no orbital, as between the atoms. Most metals' empty p shells aren't projected on, so their neighbours' counts and shares take in part of that weight.", "The empty d shell of Sr is projected on for the shares, and not for the counts.", "The d shell of Sr is wide enough to take in part of the neighbours' states, so its weight at the Fermi level can be too high.", "These states are calculated without spin–orbit coupling, which would split Au 5d and Bi 6p."], "structure": {"cell": {"a": 4.674, "b": 18.858, "c": 10.957}, "sites": [["Sr", "4a", 0, 0, 0], ["Sr", "4c", 0, 0.1851, 0.25], ["Au", "8f", 0, 0.3606, 0.5435], ["Bi", "4c", 0, 0.384, 0.25], ["Bi", "4c", 0, 0.5483, 0.25], ["Bi", "8f", 0, 0.1984, 0.5813]], "relaxed_in": "r²SCAN+rVV10", "starting_structure": "a calculated one from the Alexandria database"}, "values": {"filled_shells": {"Au 5d": {"electrons_per_atom": 9.7, "centre_eV": -4.78, "lower_mark_eV": -5.4, "upper_mark_eV": -3.6}, "Bi 6s": {"electrons_per_atom": 1.9, "centre_eV": -11.01, "lower_mark_eV": -12.5, "upper_mark_eV": -5.5}, "Bi 6p": {"electrons_per_atom": 3.6, "centre_eV": -2.85, "lower_mark_eV": -6.0, "upper_mark_eV": -0.7}}, "states_at_the_fermi_level_per_eV_per_atom": 0.31, "mean_states_per_eV_per_atom_in_ranges_from_the_fermi_level": {"−1.5 to 0 eV": 0.45, "−0.3 to 0 eV": 0.34, "0 to 0.3 eV": 0.28, "0 to 1.5 eV": 0.41}, "shares_at_the_fermi_level_percent": {"Bi 6p": 58, "Sr 4d": 17, "Au 5d": 5, "Bi 6s": 5, "the rest": 14}, "states_at_the_fermi_level_per_eV_per_atom_of_its_element": {"Sr 4d": 0.21, "Au 5d": 0.067, "Bi 6s": 0.033, "Bi 6p": 0.36}}, "ground_state": {"method": "r²SCAN+rVV10", "program": "our DFT code", "energy_above_hull_meV_per_atom": 92, "magnetic_order": "none"}, "notes_on_the_results": {"notes": ["Within 1.5 eV of the Fermi level the density of states, per eV and atom and averaged over about 0.1 eV, is highest (0.63) at −1.25 eV. Within 1.5 eV of the Fermi level it is lowest (0.28) at +0.15 eV."]}, "run_times": {"this_property": ["Our DFT code, r²SCAN+rVV10 single point with density of states, 2 runs (16 atoms, 256 k-points, 1,350-point k-mesh for the density of states): 88 s to 3.2 min each on 16 vCPUs.", "Of these, the runs added for the analysis of the shells (methods run: r²SCAN+rVV10) used 23 vCPU-minutes.", "Of these, the runs added for the analysis of the Fermi level (methods run: r²SCAN+rVV10) used 52 vCPU-minutes.", "A calculation may also rest on runs that weren't added for it."]}}